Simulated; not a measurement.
{"formula": "BiGaAl2Se6", "space_group": "C2/c", "property": "relaxed structure and formation energy", "method": {"name": "r²SCAN+rVV10", "program": "dft", "known_error": "On layered crystals in our tests, it missed measured formation enthalpies by 0.08 eV per atom and volumes by 1.9% on average. Its competing phases and elements may have used any of our builds. Put on one zero, their energies agreed within 0.13 meV per atom in nine of ten, but about one magnetic run in fifty ended in another state."}, "notes": ["A learned potential took the relaxation's first steps, and DFT finished it. No distortion of lower symmetry was looked for, except any that an order of spins or orbitals brings, so the crystal may be unstable against one.", "The values with spin–orbit coupling rest on a further run, with no atom moved. All the others leave it out. In our tests on four compounds of Pb, formation energies lay 0.12 eV per atom below measured enthalpies on average without the coupling, and 0.03 below with it.", "The hull is built from a list of measured and predicted phases of these elements, in the same method. Most of those were relaxed by a learned potential and then loosely by DFT, which in a few left the potential's cell as it was.", "Without spin–orbit coupling, which lowers free atoms of Tl, Pb, Bi and Po, the cohesive energy is too high.", "A label such as Se1 counts that element's sites, in the structure's order.", "Our list of phases has no other structure of this formula, so none was compared.", "Without spin–orbit coupling, the gap in r²SCAN+rVV10 of a compound of Pb, Bi or Po can be far wider than the real one, as it is in PbTe and Bi₂Te₃.", "With spin–orbit coupling a gap in r²SCAN+rVV10 is usually too narrow, so it needn't be nearer the real one than the gap without."], "values": {"formation_energy_eV_per_atom": -0.721, "energy_above_hull_meV_per_atom": 60, "cohesive_energy_eV_per_atom": 3.65, "band_gap_eV": 2.14, "gap_is_direct": false, "least_direct_gap_eV": 2.25, "density_g_per_cm3": 4.74, "volume_Å3_per_atom": 28.27, "magnetic_order": "none", "formation_energy_with_spin_orbit_eV_per_atom": -0.692, "band_gap_with_spin_orbit_eV": 1.59, "least_direct_gap_with_spin_orbit_eV": 1.59, "dimensions_of_bonding": 2, "is_polar": false, "nearest_neighbours_Å": {"Al–Se": 2.32, "Ga–Se": 2.42, "Bi–Se": 2.81}, "neighbours": {"Bi": "6 Se (2 at 2.81, 2 at 2.91 and 2 at 3.24 Å)", "Ga": "4 Se (2 at 2.42 and 2 at 2.44 Å) [GaSe₄, with angles of 94, 106, 112 and 136°]", "Al": "4 Se at 2.32 to 2.46 Å [AlSe₄ tetrahedron, angles 102 to 124°]", "Se1": "3 Al (1 at 2.42, 1 at 2.45 and 1 at 2.46 Å)", "Se2": "1 Al at 2.32 Å, 1 Ga at 2.42 Å (Al–Se–Ga 110°) and 1 Bi at 3.24 Å", "Se3": "1 Ga at 2.44 Å and 2 Bi at 2.81 and 2.91 Å"}, "shortest_distances_of_other_pairs_Å": {"Al–Al": 3.06, "Bi–Ga": 3.49, "Ga–Al": 3.87}, "lowest_mixture_of_other_formulas": [{"formula": "Al2Se3", "space_group": "Pnma", "share_of_atoms": 0.5, "formation_energy_eV_per_atom": -0.996, "structure_is_by_analogy": true}, {"formula": "Bi2Se3", "space_group": "R-3m", "share_of_atoms": 0.25, "formation_energy_eV_per_atom": -0.439, "structure_is_from": "the Materials Project"}, {"formula": "Ga2Se3", "space_group": "Cc", "share_of_atoms": 0.25, "formation_energy_eV_per_atom": -0.694, "structure_is_from": "the Materials Project"}], "energy_above_that_mixture_meV_per_atom": 60}, "structure": {"cell": {"a": 13.541, "b": 12.949, "c": 6.958, "beta": 112.06}, "sites": [["Bi", "4e", 0, 0.09, 0.25], ["Ga", "4e", 0, 0.8203, 0.25], ["Al", "8f", 0.0723, 0.413, 0.1248], ["Se", "8f", 0.1221, 0.4277, 0.5018], ["Se", "8f", 0.1274, 0.2503, 0.0683], ["Se", "8f", 0.129, 0.0663, 0.6891]], "relaxed_in": "r²SCAN+rVV10", "before_relaxation": {"source": "a calculated one from the Alexandria database", "space_group": "C2/c", "cell": {"a": 14.786, "b": 13.261, "c": 7.029, "beta": 110.19}, "sites": [["Bi", "4e", 0, 0.0863, 0.25], ["Ga", "4e", 0, 0.821, 0.25], ["Al", "8f", 0.0618, 0.4122, 0.1129], ["Se", "8f", 0.1138, 0.4332, 0.4879], ["Se", "8f", 0.1149, 0.252, 0.0594], ["Se", "8f", 0.1184, 0.0662, 0.6831]]}}, "notes_on_the_results": {"notes": ["Through its 6 Se, Bi shares edges with 2 Bi and 3 Ga, and corners with 2 Al. Through its 4 Se, Ga shares edges with 3 Bi, and corners with 2 Al. Through its 4 Se, Al shares edges with 2 Al, and corners with 1 Bi, 1 Ga and 2 Al (Al–Se–Al 116°).", "The strongest bonds, judged by their lengths, form layers, and the shortest contact between those is Se–Se at 3.71 Å.", "The formation energy is relative to rhombohedral Bi, α-Ga, fcc Al and trigonal Se.", "The Al₂Se₃ in the mixture lies 5 meV per atom below a measured form, which is in space group Cc (COD 2310488).", "No moments survive from a start with parallel spins.", "The band gap is indirect, from a point near k = (0.99, 0, −0.08) to a point near k = (0.3, 0, −0.01). The least direct gap lies at a point near k = (0.61, 0, −0.06). Here k is in the reciprocal axes of the conventional cell."]}, "run_times": {"relaxation_and_ground_state": ["The learned potential PET-MAD, first guess at the structure, which DFT may not use (20 atoms): 18 s on 4 vCPUs (AMD EPYC).", "r²SCAN+rVV10 single point (20 atoms, 18 k-points, spin-polarised): 6 s on 16 vCPUs (AMD EPYC).", "r²SCAN+rVV10 single point (20 atoms, 12 k-points): 17 s on 4 vCPUs (AMD EPYC).", "r²SCAN+rVV10 relaxation, 2 runs (20 atoms): 14 s (75 k-points, 2 steps) and 22 s (18 k-points, 10 steps) on 16 vCPUs (AMD EPYC).", "r²SCAN+rVV10 single point with band energies, 4 runs (20 atoms, 18 k-points): from 12 s (bands at 22 k-points) to 18 s (bands at 45 k-points) on 16 vCPUs (AMD EPYC), summing to 61 s.", "r²SCAN+rVV10+SOC single point with band energies, 2 runs (20 atoms, 12 k-points): 17 s (with a search for the band edges over many further k-points) and 27 s (bands at 15 k-points) on 16 vCPUs (AMD EPYC).", "Together these used 42 vCPU-minutes."]}}